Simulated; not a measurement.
{"material": "amorphous Si₀.₅Ta₀.₅O₁.₉₃N₀.₂₁ on GaN", "family": "amorphous insulators on GaN and silicon carbide", "design": {"channel": "GaN", "host": "Si", "guest": "Ta", "share": 0.5, "nitrogen": 0.1}, "what": "one cell of amorphous Si₀.₅Ta₀.₅O₁.₉₃N₀.₂₁", "formula": "Ta17N7O66Si17", "method": "Quenched from the melt with the learned potential PET-MAD, which also gave the vibrations, and relaxed with its cell in r²SCAN (our DFT code). The gap with vibrations is from one snapshot, so its difference from the gap at rest is noisy. A gap is at Γ. It passes over one filled level for every 20 anions, and up to as many empty ones that are spread over fewer than ten atoms. The optical permittivity is from r²SCAN in VASP.", "check_against_measurements": {"summary": "Barriers for holes were compared with 18 photoemission values from three groups, mostly of simple oxides on GaN. A change of insulator within one group's values was 0.63 eV off, against 1.03 eV for predicting no change, but among the metal oxides alone it was hardly better than predicting no change. Barriers for electrons failed the same check (1.6 eV off, no better than no change), and oxynitrides, the interface's own dipole and the other properties are unchecked.", "properties": {"barrier for holes": {"bar": "missed, with an error in a change of 0.63 eV, where 0.5 was allowed and predicting no change gives 1.03", "least_change_taken_as_resolved": "0.65 eV"}}, "failed": {"barrier for electrons": "an error in a change of 1.63 eV, against a bar of 0.50 and 1.60 for predicting no change"}}, "known_limit": "Against 12 measured cases on GaN and SiC, ten of this method's conduction edges were within about 0.8 eV, as often high as low. MgO's was about 3 eV too low, and that of an oxide of Al and Ti 1.5 eV too high. So a change in the barrier for electrons between insulators was no better than predicting none.", "caveats": ["By our own rule, a cell is partly crystallised if its cations' strongest Bragg peak is over half a perfect crystal's. Glassy ones have 0.15 to 0.4 of it, and some lie between.", "The hybrid's gaps of these glasses can miss those of real films by about 2 eV either way. Silica's is 9.9 eV against a measured 8.9 (Afanas'ev and Stesmans, 2000), and MgO's barriers on GaN are 2.3 eV for holes and 0.1 for electrons, against a measured 1.2 and 2.8 (Supardan and colleagues, 2019)."], "quench_ps": 13.8, "partly_crystallised": false, "density_g_cm3": 4.741, "optical_permittivity_zz": 3.107, "gap_ev": {"r2scan": 3.691, "hse06": 4.657, "dielectric_dependent_pbe0": 6.047, "dielectric_dependent_pbe0_with_vibrations": 5.803}, "cations": {"Si": {"anions_around": 4.0, "median_bond_angstrom": 1.624}, "Ta": {"anions_around": 5.118, "median_bond_angstrom": 1.931}}, "largest_force_left_ev_angstrom": 0.041, "structure_from_learned_potential": {"lattice_angstrom": [[11.776, 0.0, 0.0], [0.0, 11.776, 0.0], [0.0, 0.0, 11.776]], "sites_fractional": [["Ta", 0.0785, 0.9235, 0.7372], ["Ta", 0.0954, 0.5071, 0.4791], ["Si", 0.2106, 0.617, 0.0976], ["O", 0.2753, 0.3701, 0.9136], ["O", 0.4592, 0.6454, 0.4995], ["Ta", 0.3946, 0.2587, 0.9643], ["O", 0.9603, 0.393, 0.2059], ["Ta", 0.3345, 0.6395, 0.4009], ["N", 0.3315, 0.9275, 0.1924], ["O", 0.8282, 0.4589, 0.0356], ["O", 0.082, 0.8525, 0.8998], ["O", 0.7422, 0.5067, 0.7984], ["O", 0.6731, 0.7609, 0.508], ["O", 0.5242, 0.7414, 0.0515], ["N", 0.0762, 0.8916, 0.1351], ["O", 0.7879, 0.1723, 0.5399], ["O", 0.121, 0.5188, 0.1326], ["O", 0.0274, 0.8435, 0.3386], ["O", 0.953, 0.6378, 0.9626], ["Ta", 0.4728, 0.8278, 0.1805], ["O", 0.7082, 0.9704, 0.5355], ["Si", 0.1485, 0.1202, 0.9124], ["O", 0.5059, 0.3913, 0.9721], ["N", 0.3816, 0.3405, 0.1525], ["O", 0.313, 0.9056, 0.6198], ["O", 0.4343, 0.9414, 0.8184], ["Ta", 0.6418, 0.4296, 0.331], ["Ta", 0.4564, 0.4715, 0.0961], ["O", 0.6292, 0.5958, 0.6358], ["Si", 0.0074, 0.5217, 0.2106], ["Si", 0.0192, 0.9193, 0.0057], ["O", 0.2649, 0.1523, 0.9791], ["O", 0.6755, 0.0987, 0.358], ["O", 0.1183, 0.769, 0.7215], ["O", 0.6725, 0.8472, 0.9278], ["O", 0.1537, 0.5458, 0.8111], ["Si", 0.7333, 0.292, 0.5755], ["O", 0.3763, 0.0081, 0.4203], ["O", 0.5082, 0.3463, 0.3497], ["Ta", 0.1835, 0.8506, 0.2435], ["Si", 0.4335, 0.9384, 0.6771], ["O", 0.645, 0.5705, 0.4071], ["O", 0.8898, 0.8816, 0.9769], ["O", 0.0887, 0.9453, 0.5737], ["Si", 0.6104, 0.0593, 0.2423], ["Si", 0.6295, 0.7225, 0.9632], ["O", 0.7326, 0.6586, 0.0284], ["Si", 0.8114, 0.1123, 0.0854], ["O", 0.9084, 0.6092, 0.1716], ["N", 0.4479, 0.2419, 0.8066], ["Si", 0.3797, 0.3542, 0.2965], ["O", 0.2322, 0.1212, 0.5449], ["O", 0.8869, 0.0296, 0.404], ["O", 0.4694, 0.0704, 0.6612], ["O", 0.3412, 0.4864, 0.3333], ["Ta", 0.7855, 0.9397, 0.8578], ["Ta", 0.264, 0.2703, 0.5363], ["O", 0.7074, 0.3586, 0.458], ["O", 0.4375, 0.7194, 0.2885], ["O", 0.2511, 0.8079, 0.409], ["N", 0.1619, 0.0228, 0.3285], ["O", 0.5325, 0.856, 0.6328], ["O", 0.0536, 0.0526, 0.9853], ["Ta", 0.1498, 0.3812, 0.8176], ["O", 0.4873, 0.1243, 0.9817], ["Ta", 0.0702, 0.6777, 0.853], ["Si", 0.6157, 0.5488, 0.764], ["N", 0.219, 0.6001, 0.5073], ["O", 0.8587, 0.2406, 0.0808], ["O", 0.8252, 0.3624, 0.6445], ["O", 0.9824, 0.412, 0.8238], ["O", 0.4065, 0.3218, 0.5904], ["Ta", 0.2246, 0.95, 0.4904], ["O", 0.941, 0.6385, 0.7544], ["Si", 0.6688, 0.8603, 0.6047], ["Si", 0.8528, 0.5958, 0.0438], ["O", 0.195, 0.3309, 0.6741], ["Si", 0.4978, 0.325, 0.6982], ["N", 0.586, 0.9191, 0.2315], ["Si", 0.8463, 0.3638, 0.1333], ["O", 0.0367, 0.5555, 0.3401], ["O", 0.1717, 0.6834, 0.9882], ["O", 0.2191, 0.6921, 0.2179], ["O", 0.8014, 0.0715, 0.9571], ["Ta", 0.993, 0.9872, 0.2922], ["O", 0.5812, 0.6435, 0.859], ["O", 0.5689, 0.5092, 0.1988], ["Ta", 0.5162, 0.0832, 0.8245], ["O", 0.0941, 0.2382, 0.8709], ["O", 0.1497, 0.3581, 0.4593], ["O", 0.1718, 0.0405, 0.799], ["O", 0.7437, 0.3674, 0.2254], ["O", 0.6171, 0.2776, 0.6481], ["O", 0.744, 0.8503, 0.7178], ["O", 0.3143, 0.2473, 0.3615], ["Si", 0.7628, 0.0661, 0.4585], ["O", 0.898, 0.0417, 0.1706], ["O", 0.5183, 0.4516, 0.749], ["Si", 0.5998, 0.6462, 0.5125], ["O", 0.4826, 0.1209, 0.2404], ["O", 0.6855, 0.1113, 0.1403], ["O", 0.9837, 0.5051, 0.5877], ["Ta", 0.8885, 0.4887, 0.7281], ["O", 0.6664, 0.0495, 0.8018], ["O", 0.3395, 0.5775, 0.076], ["Ta", 0.3377, 0.0669, 0.2862], ["O", 0.9298, 0.9609, 0.7656]]}, "structure_after_r2scan": {"lattice_angstrom": [[11.528, -0.344, 0.077], [-0.344, 12.1, -0.318], [0.077, -0.318, 11.84]], "sites_fractional": [["Ta", 0.079, 0.9129, 0.7446], ["Ta", 0.1087, 0.5205, 0.4791], ["Si", 0.2072, 0.6168, 0.0897], ["O", 0.2813, 0.3701, 0.9037], ["O", 0.5001, 0.5935, 0.5063], ["Ta", 0.4023, 0.2702, 0.9549], ["O", 0.9422, 0.4029, 0.2087], ["Ta", 0.3787, 0.6039, 0.4059], ["N", 0.3254, 0.9171, 0.2005], ["O", 0.8416, 0.4704, 0.0273], ["O", 0.0862, 0.8511, 0.9073], ["O", 0.7409, 0.4762, 0.8037], ["O", 0.6799, 0.7491, 0.5164], ["O", 0.5199, 0.7256, 0.0641], ["N", 0.06, 0.9024, 0.1409], ["O", 0.7802, 0.1677, 0.5468], ["O", 0.1063, 0.5241, 0.1215], ["O", 0.0072, 0.8596, 0.3348], ["O", 0.964, 0.6604, 0.9825], ["Ta", 0.4598, 0.8178, 0.1913], ["O", 0.7186, 0.9584, 0.5358], ["Si", 0.1482, 0.1233, 0.9091], ["O", 0.5112, 0.412, 0.9761], ["N", 0.3887, 0.3353, 0.1462], ["O", 0.3022, 0.9217, 0.6176], ["O", 0.4324, 0.9546, 0.8066], ["Ta", 0.651, 0.4222, 0.3269], ["Ta", 0.4578, 0.4759, 0.1093], ["O", 0.6725, 0.5889, 0.65], ["Si", 0.0011, 0.5276, 0.2149], ["Si", 0.0184, 0.9227, 0.0083], ["O", 0.2696, 0.1632, 0.9703], ["O", 0.6579, 0.0823, 0.3729], ["O", 0.1174, 0.7605, 0.7265], ["O", 0.6658, 0.8392, 0.9379], ["O", 0.1417, 0.5353, 0.8203], ["Si", 0.7358, 0.2907, 0.5508], ["O", 0.3672, 0.0156, 0.4266], ["O", 0.5104, 0.3407, 0.3494], ["Ta", 0.1655, 0.8474, 0.2467], ["Si", 0.4326, 0.9476, 0.6658], ["O", 0.6994, 0.5477, 0.4234], ["O", 0.8846, 0.885, 0.9796], ["O", 0.0728, 0.9403, 0.5866], ["Si", 0.6038, 0.059, 0.2478], ["Si", 0.6305, 0.7158, 0.9751], ["O", 0.7353, 0.6608, 0.0397], ["Si", 0.8124, 0.1232, 0.0893], ["O", 0.9043, 0.6137, 0.1846], ["N", 0.4625, 0.2488, 0.7981], ["Si", 0.383, 0.3379, 0.2901], ["O", 0.2052, 0.1326, 0.5414], ["O", 0.8803, 0.0397, 0.3963], ["O", 0.4837, 0.074, 0.6523], ["O", 0.3396, 0.4633, 0.3301], ["Ta", 0.7788, 0.935, 0.8654], ["Ta", 0.2522, 0.2758, 0.5299], ["O", 0.7213, 0.3262, 0.4212], ["O", 0.4261, 0.7245, 0.3169], ["O", 0.2085, 0.8335, 0.4076], ["N", 0.1572, 0.0333, 0.3264], ["O", 0.5221, 0.8591, 0.616], ["O", 0.0585, 0.0526, 0.9868], ["Ta", 0.1454, 0.3753, 0.8183], ["O", 0.4958, 0.145, 0.9716], ["Ta", 0.0756, 0.6761, 0.858], ["Si", 0.627, 0.5387, 0.7698], ["N", 0.2467, 0.613, 0.4957], ["O", 0.8507, 0.2512, 0.0636], ["O", 0.8301, 0.3782, 0.6058], ["O", 0.9715, 0.3904, 0.8068], ["O", 0.4001, 0.3193, 0.5853], ["Ta", 0.2068, 0.9635, 0.4972], ["O", 0.9338, 0.6254, 0.7773], ["Si", 0.6643, 0.8567, 0.6037], ["Si", 0.8583, 0.606, 0.0528], ["O", 0.1884, 0.3332, 0.6722], ["Si", 0.4981, 0.3284, 0.6873], ["N", 0.5739, 0.92, 0.2232], ["Si", 0.8398, 0.373, 0.1166], ["O", 0.0439, 0.5571, 0.3425], ["O", 0.1948, 0.6798, 0.9773], ["O", 0.2056, 0.7038, 0.1996], ["O", 0.7939, 0.065, 0.9668], ["Ta", 0.9902, 0.9989, 0.2824], ["O", 0.5944, 0.6329, 0.8658], ["O", 0.5556, 0.5203, 0.2317], ["Ta", 0.5244, 0.0923, 0.817], ["O", 0.0908, 0.2338, 0.871], ["O", 0.1508, 0.3728, 0.4606], ["O", 0.1715, 0.0399, 0.7975], ["O", 0.7197, 0.3769, 0.1905], ["O", 0.6161, 0.2955, 0.6225], ["O", 0.7269, 0.8497, 0.7229], ["O", 0.3073, 0.2404, 0.3552], ["Si", 0.758, 0.06, 0.4618], ["O", 0.9087, 0.0743, 0.1689], ["O", 0.5149, 0.4567, 0.7367], ["Si", 0.6406, 0.6216, 0.5248], ["O", 0.4794, 0.1189, 0.241], ["O", 0.6899, 0.117, 0.1577], ["O", 0.0061, 0.5227, 0.5968], ["Ta", 0.8887, 0.4793, 0.7247], ["O", 0.6729, 0.0478, 0.8028], ["O", 0.333, 0.5656, 0.0935], ["Ta", 0.3297, 0.0614, 0.2915], ["O", 0.9289, 0.9461, 0.7771]]}, "run_times": ["r²SCAN and HSE06 on the channel's crystal in our DFT code (4 atoms): 11 s on 16 vCPUs (Intel Xeon).", "melt, quench and vibrations of the glass with PET-MAD, 6 runs (107 atoms): 2,102 to 2,209 s each on 4 vCPUs (AMD EPYC).", "r²SCAN relaxation of the glass in our DFT code, 6 runs (107 atoms): 176 to 230 s each on 16 vCPUs (AMD EPYC, Intel Xeon).", "levels of the glass in our DFT code, once with HSE06 and twice with dielectric-dependent PBE0, 6 runs (107 atoms): 232 to 495 s each on 16 vCPUs (AMD EPYC, Intel Xeon).", "melt and quench of the insulator on the channel with PET-MAD, 10 runs (290 atoms): 1,155 to 1,581 s each on 16 vCPUs (AMD EPYC).", "r²SCAN relaxation of the stack in our DFT code, 10 runs (380 atoms): 465 to 951 s each on 16 vCPUs (AMD EPYC, Intel Xeon)."]}